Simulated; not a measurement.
{"formula": "CuPd2Br6", "space_group": "C2/c", "property": "magnetic ground state among collinear orders", "method": {"name": "r²SCAN+U+rVV10 (U = 3 eV on Cu)", "program": "dft", "known_error": "It can choose the wrong order, or give one to a crystal that really has none, and on three antiferromagnets of divalent Cu in our tests, r²SCAN with a U made the strongest coupling 1.3 to 1.9 times the measured one. Its competing phases and elements may have used any of our builds. Put on one zero, their energies agreed within 0.13 meV per atom in nine of ten, but about one magnetic run in fifty ended in another state."}, "notes": ["The moments are spins alone, and a site's is that within a sphere whose radius is about 0.4 of its atom's shortest bond.", "A label such as Br2 counts that element's sites, in the structure's order.", "In our tests on five chlorides and bromides, the gap in r²SCAN with a U was up to 1.5 eV too narrow.", "Where Cu is beyond divalent, the gap and the moments can be false: r²SCAN with a U gave both to LaCuO₃, whose films are paramagnetic metals (Wang et al., arXiv:2504.07369, 2025)."], "caution": "Some of these results are doubtful; see the notes after them.", "values": {"magnetic_order": "antiferromagnetic", "kind_of_order_is_decided_in_this_method": true, "net_moment_μB_per_formula_unit": 0.0, "site_moments_μB": {"Cu": [0.34, -0.34], "Br2": [0.06, -0.06], "Br3": [0.08, -0.08]}, "list_of_orders": [{"order": "the ground state's order (spins opposed in none of the Cu–Cu pairs at 5.47 Å and half at 6.85 Å)", "energy_meV_per_magnetic_atom": -8.9}, {"order": "spins opposed in all of the Cu–Cu pairs at 5.47 Å and none at 6.85 Å", "energy_meV_per_magnetic_atom": -7.7}, {"order": "spins opposed in none of the Cu–Cu pairs at 5.47 Å and all at 6.85 Å", "energy_meV_per_magnetic_atom": -0.9}, {"order": "spins opposed in all of the Cu–Cu pairs at 5.47 Å and all at 6.85 Å", "energy_meV_per_magnetic_atom": -0.7}, {"order": "parallel spins", "energy_meV_per_magnetic_atom": 0}]}, "structure": {"cell": {"a": 7.784, "b": 11.275, "c": 10.781, "beta": 97.43}, "sites": [["Cu", "4e", 0, 0.0401, 0.25], ["Pd", "8f", 0.0938, 0.387, 0.1043], ["Br", "8f", 0.0951, 0.3963, 0.5964], ["Br", "8f", 0.0967, 0.1695, 0.0938], ["Br", "8f", 0.2067, 0.1095, 0.7021]], "relaxed_in": "r²SCAN+U+rVV10 (U = 3 eV on Cu)", "starting_structure": "a calculated one from the Alexandria database"}, "ground_state": {"method": "r²SCAN+U+rVV10", "program": "dft", "energy_above_hull_meV_per_atom": 55}, "notes_on_the_results": {"notes": ["By their coarse meshes of k-points, the list's energies can be several meV off.", "The crystal's relaxation moved far from the starting structure.", "Spins are parallel out to 5.47 Å, and opposed in half of the Cu–Cu pairs at 6.85 Å and in all at 7.78 Å. The spins form alternating (110) layers, 6.4 Å apart.", "This is the lowest state found from 14 collinear starts. The list's distances and energies, per Cu, are from rougher runs with fewer k-points, on the structure relaxed from parallel spins. With the full k-points, and relaxed only where that promised a gain, this state lies 8.7 meV per Cu below parallel spins. Relaxing this order promised next to no gain, so its structure is the one to which the parallel start relaxed. The list leaves out the state without moments, which lies at +88. In the list, the states at −0.9 and 0 are metals.", "The electrons with a U may settle in several states, and this is the lowest that a search found in this cell."]}}